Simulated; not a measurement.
{"formula": "K2Sc2Bi2S", "space_group": "I4/mmm", "property": "orbital make-up of the electronic states", "method": {"name": "r²SCAN+rVV10, with Löwdin's projections of the states", "program": "our DFT code", "known_error": "In our tests on 61 crystals, our DFT code and VASP agreed within 0.05 eV on a centre and 1 point on a share nine times in ten, but another choice of orbitals often changes a share by 10 to 60% of itself, and typically moves a centre by 0.1 eV, or by 0.3 for an early metal's d and 0.7 for a metal's p."}, "notes": ["Our DFT code projects the states on free atoms' orbitals, made orthogonal by Löwdin's method, and our own script averages over energy, so counts and shares are approximate.", "A shell's centre is the mean energy of the middle 80% of its filled states, over all its element's atoms, and its marks are the means around their 10% and 90% points. Its count includes its share of the bonds, so a formally empty shell has one too.", "Energies are from the Fermi level, and states are counted down to −17 eV. A shell may have gaps between its marks, so its centre is a mean and needn't be a level. Weight in a distant band can pull a mark far out, and the centre too.", "Densities of states are of both spins, and are converged to about 5%, except beside narrow peaks and in dips. Those at the Fermi level are averaged over about 0.1 eV, so beside a steep edge they take in its tail.", "The empty d shell of K isn't projected on, though those of Ca, Sr and Ba are. So the other atoms' figures take in part of that weight, and can read up to about a fifth higher than they would beside one of those three.", "The rest of the states lies in shells that aren't named, such as most elements' outer s, or in no orbital, as between the atoms. Most metals' empty p shells aren't projected on, so their neighbours' counts and shares take in part of that weight.", "The d shell of Sc is wide enough to take in part of the neighbours' states, so its weight in the filled states and at the Fermi level can be too high.", "These states are calculated without spin–orbit coupling, which would split Bi 6p."], "values": {"filled_shells": {"K 3p": {"electrons_per_atom": 6.0, "centre_eV": -14.88, "lower_mark_eV": -15.0, "upper_mark_eV": -14.8}, "Sc 3d": {"electrons_per_atom": 1.7, "centre_eV": -2.57, "lower_mark_eV": null, "upper_mark_eV": -0.9}, "Bi 6s": {"electrons_per_atom": 1.8, "centre_eV": -10.28, "lower_mark_eV": -10.6, "upper_mark_eV": -9.4}, "Bi 6p": {"electrons_per_atom": 4.2, "centre_eV": -1.64, "lower_mark_eV": -2.9, "upper_mark_eV": -0.5}, "S 3p": {"electrons_per_atom": 4.8, "centre_eV": -4.77, "lower_mark_eV": -5.7, "upper_mark_eV": -3.5}}, "states_at_the_fermi_level_per_eV_per_atom": 0.18, "mean_states_per_eV_per_atom_in_ranges_from_the_fermi_level": {"−1.5 to 0 eV": 0.51, "−0.3 to 0 eV": 0.25, "0 to 0.3 eV": 0.14, "0 to 1.5 eV": 0.52}, "shares_at_the_fermi_level_percent": {"Bi 6p": 64, "Sc 3d": 24, "S 3p": 5, "Bi 6s": 1, "the rest": 7}, "states_at_the_fermi_level_per_eV_per_atom_of_its_element": {"Sc 3d": 0.15, "Bi 6s": 0.005, "Bi 6p": 0.39, "S 3p": 0.059}}, "structure": {"cell": {"a": 4.932, "c": 17.803}, "sites": [["K", "4e", 0, 0, 0.1794], ["Sc", "4c", 0, 0.5, 0], ["Bi", "4e", 0, 0, 0.3883], ["S", "2a", 0, 0, 0]], "relaxed_in": "r²SCAN+rVV10", "starting_structure": "a calculated one from the Alexandria database"}, "ground_state": {"method": "r²SCAN+rVV10", "program": "our DFT code", "energy_above_hull_meV_per_atom": 0, "magnetic_order": "none"}, "notes_on_the_results": {"notes": ["Part of Sc 3d lies far down, among the s bands, which pull its lower mark down to −8.0 eV, so that isn't given as a value.", "Within 1.5 eV of the Fermi level the density of states, per eV and atom and averaged over about 0.1 eV, is highest (1.70) at the lower end of that range. Within 1.5 eV of the Fermi level it is lowest (0.13) at +0.20 eV.", "The remaining notes are on the crystal's structure and ground state.", "Spin–orbit coupling takes the ground state's density of states at the Fermi level from 0.18 to 0.08 per eV per atom."]}, "run_times": {"this_property": ["Our DFT code, r²SCAN+rVV10 single point with density of states (7 atoms, 8×8×8 k-mesh, 14×14×14 k-mesh for the density of states): 15 s on 16 vCPUs (AMD EPYC)."]}}